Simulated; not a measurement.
{"formula": "Cs3AgTe2O8", "space_group": "P-3m1", "property": "spin–orbit splittings at the band edges", "method": {"name": "r²SCAN with spin–orbit coupling", "program": "dft", "known_error": "In our tests on 11 semiconductors with no atom heavier than tellurium, r²SCAN's split-off energies were typically 5% under the measured ones (in Carrier and Wei, arXiv:cond-mat/0403409), while its gaps are usually too narrow, and its spin splittings have had only one test against measurement (Sakano et al., arXiv:1205.3005)."}, "notes": ["The bands, and so the gap, were made self-consistent with spin–orbit coupling, with no atom moved.", "The crystal has an inversion, which with time reversal keeps every level twofold, so no band's spins are split.", "The remaining notes are on the crystal's structure and ground state.", "r²SCAN puts Cu's and Ag's filled d levels too high, so such a compound's gap is typically 0.8 to 1.5 eV too narrow, and can close."], "structure": {"cell": {"a": 6.376, "c": 8.307}, "sites": [["Cs", "1a", 0, 0, 0], ["Cs", "2d", "1/3", "2/3", 0.3331], ["Ag", "1b", 0, 0, 0.5], ["Te", "2d", "1/3", "2/3", 0.7685], ["O", "2d", "1/3", "2/3", 0.9867], ["O", "6i", 0.1783, 0.8217, 0.689]], "relaxed_in": "r²SCAN", "starting_structure": "a calculated one from the Alexandria database"}, "values": {"r²SCAN_gap_without_the_coupling_eV": 2.11, "r²SCAN_gap_with_the_coupling_eV": 2.06, "valence_top_at": "A", "conduction_bottom_at": "Γ", "valence_spin_splitting_meV": 0, "valence_spin_splitting_coefficient_α_eV_Å": 0, "conduction_spin_splitting_meV": 0, "conduction_spin_splitting_coefficient_α_eV_Å": 0}, "ground_state": {"method": "r²SCAN", "program": "dft", "energy_above_hull_meV_per_atom": 53, "magnetic_order": "none"}, "notes_on_the_results": {"notes": ["Without the coupling, neither edge is a threefold level that lies clear of the other bands, so no split-off energy is given."]}, "run_times": {"this_property": ["r²SCAN+SOC single point with band energies (14 atoms, 36 k-points, with a search for the band edges over many further k-points): 8 s on 16 vCPUs (AMD EPYC)."]}}